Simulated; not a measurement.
{"series": "A radical breaks one of a surface atom's bonds (the etchant: H; the surface: Ge(100)-(2×1), with one X on each dimer atom; the site: 1; the bond: to *Ge (a back bond); the atom's end groups: X; the atom's bonds to the solid: 3; the atom that the radical attacks: the reacting one)", "what_changes": "the halogen X", "about": "These values are gathered from the members' own records, and the series may have further members that aren't given here. A pair of members is compared in the methods that have both. The methods disagree on it if two put it in opposite orders, each by more than any stated margin, and it's otherwise too close to tell if one is within that margin. Signs are counted likewise. A percentage is null where the mean size is within the margin. Agreement between methods doesn't show that they're right.", "quantities": [{"quantity": "the reaction energy, in eV", "methods_and_checks": [{"for": ["F"], "about": "Plane-wave PAW DFT on slabs in VASP 6.6.1, with no zero-point terms. A learned potential proposed the structures, r²SCAN+rVV10 converged them, and any other method is a single point on those. For five abstractions of H from silanes and germane by H or Br atoms in the gas, whose measured activation energies are 0.03 to 0.22 eV, r²SCAN+rVV10 and HSE06-D3(BJ) gave no barrier, and CCSD(T) on r²SCAN+rVV10's paths was 67% too low, so all missed our mark. The highest step of one atom's removal didn't predict the measured activation energies of eight whole etches of Si and SiO₂, and missed our mark. Three of those, all by halogens or their atoms, had a stage for which no path to a stable product was found, and the other five were off by 0.8 eV on average (about 80%). These checks, and any counts of repeated searches, are from calculations in our DFT code, another code. The quickest 26 of 28 steps that were searched afresh in both codes had the same sort of outcome, though in one a search found only a part of the path. Their r²SCAN+rVV10 barriers and other energies differed by a mean 0.018 eV (under 2%), and by at most 0.05 eV but for two reaction energies (0.13 and 0.28 eV), whose searches probably found different products. The other 2 weren't compared. RPBE has no dispersion term, so can put a state that dispersion binds, as it does a large adsorbed molecule, far too high. The methods' agreement is therefore also counted without it."}, {"for": ["Br"], "about": "Plane-wave PAW DFT on slabs in VASP 6.6.1, with no zero-point terms. A learned potential proposed the structures, r²SCAN+rVV10 converged them, and any other method is a single point on those. For five abstractions of H from silanes and germane by H or Br atoms in the gas, whose measured activation energies are 0.03 to 0.22 eV, r²SCAN+rVV10 and HSE06-D3(BJ) gave no barrier, and CCSD(T) on r²SCAN+rVV10's paths was 67% too low, so all missed our mark. The highest step of one atom's removal didn't predict the measured activation energies of eight whole etches of Si and SiO₂, and missed our mark. Three of those, all by halogens or their atoms, had a stage for which no path to a stable product was found, and the other five were off by 0.8 eV on average (about 80%). These checks, and any counts of repeated searches, are from calculations in our DFT code, another code. The quickest 26 of 28 steps that were searched afresh in both codes had the same sort of outcome, though in one a search found only a part of the path. Their r²SCAN+rVV10 barriers and other energies differed by a mean 0.018 eV (under 2%), and by at most 0.05 eV but for two reaction energies (0.13 and 0.28 eV), whose searches probably found different products. The other 2 weren't compared. RPBE has no dispersion term, so can put a state that dispersion binds, as it does a large adsorbed molecule, far too high. The methods' agreement is therefore also counted without it. A value “on a cluster” is a hybrid's on the slab, corrected to the named method on a cluster that is cut from it, and so isn't independent of that hybrid's."}], "members": [{"member": "F", "note": "Its own record lists a doubt.", "r²SCAN+rVV10": -1.34, "HSE06-D3(BJ)": -1.14, "rev-vdW-DF2": -1.48, "RPBE": -1.17}, {"member": "Br", "note": "Its own record lists a doubt. A search for the etchant's first reaction there has a record of its own.", "r²SCAN+rVV10": -0.93, "HSE06-D3(BJ)": -0.84, "rev-vdW-DF2": -1.1, "RPBE": -0.69, "ωB97M-V on a cluster": -0.95}], "agreement": {"margin": 0.03, "all methods but RPBE and ωB97M-V on a cluster": {"on_each_member's_sign": {"agree": 2, "disagree": 0}, "on_each_pair's_order": {"agree": 1, "disagree": 0}}, "all methods": {"on_each_member's_sign": {"agree": 2, "disagree": 0}, "on_each_pair's_order": {"agree": 1, "disagree": 0}}, "HSE06-D3(BJ) against r²SCAN+rVV10": {"on_each_member's_sign": {"agree": 2, "disagree": 0}, "on_each_pair's_order": {"agree": 1, "disagree": 0}, "mean_difference": 0.145, "mean_absolute_difference_as_percent_of_the_mean_size": 12.8, "mean_absolute_difference_in_changes_between_members_as_percent_of_their_mean_size": 26.8}, "rev-vdW-DF2 against r²SCAN+rVV10": {"on_each_member's_sign": {"agree": 2, "disagree": 0}, "on_each_pair's_order": {"agree": 1, "disagree": 0}, "mean_difference": -0.155, "mean_absolute_difference_as_percent_of_the_mean_size": 13.7, "mean_absolute_difference_in_changes_between_members_as_percent_of_their_mean_size": 7.3}, "RPBE against r²SCAN+rVV10": {"on_each_member's_sign": {"agree": 2, "disagree": 0}, "on_each_pair's_order": {"agree": 1, "disagree": 0}, "mean_difference": 0.205, "mean_absolute_difference_as_percent_of_the_mean_size": 18.1, "mean_absolute_difference_in_changes_between_members_as_percent_of_their_mean_size": 17.1}}}]}